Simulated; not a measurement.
{"formula": "Y2ZrZn3", "space_group": "P-3m1", "property": "relaxed structure and formation energy", "method": {"name": "r²SCAN", "program": "dft", "known_error": "On alloys and other crystals with few anions or none in our tests, it missed measured formation enthalpies by 0.05 eV per atom and volumes by 1.5% on average. Its competing phases and elements may have used any of our builds. Put on one zero, their energies agreed within 0.13 meV per atom in nine of ten, but about one magnetic run in fifty ended in another state."}, "notes": ["A learned potential took the relaxation's first steps, and DFT finished it. No distortion of lower symmetry was looked for, except any that an order of spins or orbitals brings, so the crystal may be unstable against one.", "The hull is built from a list of measured and predicted phases of these elements, in the same method. Most of those were relaxed by a learned potential and then loosely by DFT, which in a few left the potential's cell as it was.", "In our tests the cohesive energies of 22 transition metals missed by 0.4 eV per atom on average, and a compound carries its elements' errors in proportion.", "The states at the Fermi level are averaged over about 0.1 eV.", "A label such as Zn1 counts that element's sites, in the structure's order.", "The formation energy is relative to hcp Y (ferromagnetic in r²SCAN, unlike the real metal; the moments lower that metal by about 40 meV per Y atom), ω-Zr (lower in r²SCAN than its usual form) and hcp Zn.", "Our list of phases has no other structure of this formula, so none was compared.", "r²SCAN can give a metal moments that are too large, or that the real one lacks, and can choose the wrong order."], "caution": "Some of these results are doubtful; see the notes after them.", "values": {"formation_energy_eV_per_atom": -0.315, "energy_above_hull_meV_per_atom": 49, "cohesive_energy_eV_per_atom": 3.37, "band_gap_eV": 0.0, "states_at_fermi_level_per_eV_per_atom": 0.53, "unenhanced_sommerfeld_coefficient_mJ_per_K2_per_mol_of_atoms": 1.26, "density_g_per_cm3": 6.09, "volume_Å3_per_atom": 21.15, "magnetic_order": "antiferromagnetic", "kind_of_order_is_decided_in_this_method": true, "net_moment_μB_per_formula_unit": 0.0, "dimensions_of_bonding": 3, "is_polar": false, "nearest_neighbours_Å": {"Y–Zn": 2.95, "Zr–Zn": 3.01}, "neighbours": {"Y": "8 Zn at 2.95 to 3.09 Å, 3 Zr at 3.45 Å and 3 Y at 3.56 Å", "Zr": "8 Zn (6 at 3.01 and 2 at 3.02 Å) and 6 Y at 3.45 Å", "Zn1": "2 Zr at 3.02 Å and 6 Y at 3.04 Å", "Zn2": "5 Y (1 at 2.95, 3 at 2.99 and 1 at 3.09 Å) and 3 Zr at 3.01 Å"}, "shortest_distances_of_other_pairs_Å": {"Zn–Zn": 3.48}, "lowest_mixture_of_other_formulas": [{"formula": "YZn", "space_group": "Pm-3m", "share_of_atoms": 0.667, "formation_energy_eV_per_atom": -0.385, "structure_is_from": "the Materials Project"}, {"formula": "ZrZn", "space_group": "Pm-3m", "share_of_atoms": 0.333, "formation_energy_eV_per_atom": -0.322, "structure_is_from": "the Materials Project"}], "energy_above_that_mixture_meV_per_atom": 49}, "structure": {"cell": {"a": 4.923, "c": 6.046}, "sites": [["Y", "2d", "1/3", "2/3", 0.3221], ["Zr", "1a", 0, 0, 0], ["Zn", "1b", 0, 0, 0.5], ["Zn", "2d", "1/3", "2/3", 0.8338]], "relaxed_in": "r²SCAN", "before_relaxation": {"source": "a calculated one from the Alexandria database", "space_group": "P-3m1", "cell": {"a": 4.933, "c": 6.088}, "sites": [["Y", "2d", "1/3", "2/3", 0.3258], ["Zr", "1a", 0, 0, 0], ["Zn", "1b", 0, 0, 0.5], ["Zn", "2d", "1/3", "2/3", 0.8393]]}}, "notes_on_the_results": {"notes": ["In its magnetic order, a distortion strains the crystal by up to 0.3% and shifts atoms by up to 0.01 Å, which is averaged out in the structure that is given."]}, "run_times": {"relaxation_and_ground_state": ["The learned potential PET-MAD, first guess at the structure, which DFT may not use (6 atoms): 12 s on 4 vCPUs (AMD EPYC).", "r²SCAN single point, 6 runs (6 atoms): from 7 s (448 k-points, light settings) to 28 s (800 k-points, spin-polarised) on 4 vCPUs (AMD EPYC), summing to 96 s.", "r²SCAN single point, 5 runs (12 atoms, spin-polarised): from 10 s (256 k-points, light settings) to 17 s (320 k-points) on 16 vCPUs (AMD EPYC), summing to 64 s.", "r²SCAN relaxation, 2 runs (spin-polarised): 14 s (6 atoms, 288 k-points, 5 steps) and 18 s (12 atoms, 144 k-points, 4 steps) on 16 vCPUs (AMD EPYC).", "r²SCAN single point with band energies (12 atoms, 320 k-points, bands at 254 k-points, spin-polarised): 39 s on 16 vCPUs (AMD EPYC).", "Together these used 43 vCPU-minutes."]}}